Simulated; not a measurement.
{"series": "Exchange of Cl in MCl4 with H2S, in the gas", "what_changes": "the central atom, M", "about": "These values are gathered from the members' own records, and the series may have further members that aren't given here. A pair of members is compared in the methods that have both. The methods disagree on it if two put it in opposite orders, each by more than any stated margin, and it's otherwise too close to tell if one is within that margin. Signs are counted likewise. A percentage is null where the mean size is within the margin. Agreement between methods doesn't show that they're right.", "quantities": [{"quantity": "the reaction's enthalpy at 298 K, in kJ/mol", "methods_and_checks": ["Single points, in Gaussian bases, on PBE0-D3(BJ) structures, with shared vibrational and spin–orbit terms. CCSD(T) is in a triple-zeta basis, with MP2's correction to quadruple zeta. A member may never have been made. The check that follows covers only the members that are marked as within it. On 30 measured exchange enthalpies (nearly all the mean, per ligand, of replacing all of a centre's halides, methyls or hydrides with HF or water), ωB97M-V is off by a mean of 5 kJ/mol (11%), and passes the marks that were set beforehand."], "members": [{"member": "TiCl4", "ωB97M-V": 54.3, "PBE0-D3(BJ)": 51.0, "r²SCAN-D4": 54.2, "ωB97M(2)": 51.7, "CCSD(T)": 50.8}, {"member": "ZrCl4", "ωB97M-V": 66.7, "PBE0-D3(BJ)": 62.1, "r²SCAN-D4": 64.7, "ωB97M(2)": 65.0, "CCSD(T)": 63.4}, {"member": "HfCl4", "ωB97M-V": 66.8, "PBE0-D3(BJ)": 62.6, "r²SCAN-D4": 65.6, "ωB97M(2)": 65.0, "CCSD(T)": 66.1}, {"member": "SiCl4", "ωB97M-V": 33.3, "PBE0-D3(BJ)": 28.1, "r²SCAN-D4": 31.8, "ωB97M(2)": 32.1, "CCSD(T)": 32.3}, {"member": "GeCl4", "ωB97M-V": 14.8, "PBE0-D3(BJ)": 11.1, "r²SCAN-D4": 13.9, "ωB97M(2)": 14.0, "CCSD(T)": 13.1}, {"member": "SnCl4", "ωB97M-V": 17.8, "PBE0-D3(BJ)": 14.0, "r²SCAN-D4": 17.4, "ωB97M(2)": 16.8, "CCSD(T)": 15.4}], "agreement": {"margin": 4.0, "all methods": {"on_each_member's_sign": {"agree": 6, "disagree": 0}, "on_each_pair's_order": {"agree": 13, "disagree": 0, "too_close_to_tell": 2}}, "PBE0-D3(BJ) against ωB97M-V": {"on_each_member's_sign": {"agree": 6, "disagree": 0}, "on_each_pair's_order": {"agree": 13, "disagree": 0, "too_close_to_tell": 2}, "mean_difference": -4.13, "mean_absolute_difference_as_percent_of_the_mean_size": 9.8, "mean_absolute_difference_in_changes_between_members_as_percent_of_their_mean_size": 2.9}, "r²SCAN-D4 against ωB97M-V": {"on_each_member's_sign": {"agree": 6, "disagree": 0}, "on_each_pair's_order": {"agree": 13, "disagree": 0, "too_close_to_tell": 2}, "mean_difference": -1.02, "mean_absolute_difference_as_percent_of_the_mean_size": 2.4, "mean_absolute_difference_in_changes_between_members_as_percent_of_their_mean_size": 3.1}, "ωB97M(2) against ωB97M-V": {"on_each_member's_sign": {"agree": 6, "disagree": 0}, "on_each_pair's_order": {"agree": 13, "disagree": 0, "too_close_to_tell": 2}, "mean_difference": -1.52, "mean_absolute_difference_as_percent_of_the_mean_size": 3.6, "mean_absolute_difference_in_changes_between_members_as_percent_of_their_mean_size": 2.8}, "CCSD(T) against ωB97M-V": {"on_each_member's_sign": {"agree": 6, "disagree": 0}, "on_each_pair's_order": {"agree": 13, "disagree": 0, "too_close_to_tell": 2}, "mean_difference": -2.1, "mean_absolute_difference_as_percent_of_the_mean_size": 5.0, "mean_absolute_difference_in_changes_between_members_as_percent_of_their_mean_size": 5.1}}}, {"quantity": "the saddle point's enthalpy over the separate reactants at 298 K, in kJ/mol", "methods_and_checks": ["Single points, in Gaussian bases, on PBE0-D3(BJ) structures, with shared vibrational and spin–orbit terms. CCSD(T) is in a triple-zeta basis, with MP2's correction to quadruple zeta. A member may never have been made. The check that follows covers only the members that are marked as within it. A check on 9 measured activation energies (of β-hydride elimination from alkyls of B, Al and Ga, and of the decay of SiH4, Si2H6 and GeH4) missed its marks, as only 5 gave a saddle in PBE0. With ωB97M-V added for such saddles, 9 of the same cases give one, and ωB97M-V is off by a mean of 10 kJ/mol (6.3%), and most on Si2H6, whose saddle lies under its products. Its changes between like molecules are 83% off, and too few are clear for a verdict. Any complex of the two reactants isn't calculated here. Where a Lewis acid meets a base such as NH3 or H2O, the barrier from their complex can be higher by 100 kJ/mol or more."], "members": [{"member": "TiCl4", "ωB97M-V": 91.8, "PBE0-D3(BJ)": 71.3, "r²SCAN-D4": 71.4, "ωB97M(2)": 90.5, "CCSD(T)": 91.2}, {"member": "ZrCl4", "note": "In enthalpy the saddle lies below the separate products, so parting those takes more than this barrier.", "ωB97M-V": 65.2, "PBE0-D3(BJ)": 48.8, "r²SCAN-D4": 49.1, "ωB97M(2)": 65.7, "CCSD(T)": 65.7}, {"member": "HfCl4", "ωB97M-V": 67.8, "PBE0-D3(BJ)": 51.8, "r²SCAN-D4": 53.2, "ωB97M(2)": 68.0, "CCSD(T)": 70.2}, {"member": "SiCl4", "ωB97M-V": 161.9, "PBE0-D3(BJ)": 137.9, "r²SCAN-D4": 139.9, "ωB97M(2)": 168.3, "CCSD(T)": 169.1}, {"member": "GeCl4", "ωB97M-V": 132.4, "PBE0-D3(BJ)": 108.7, "r²SCAN-D4": 106.1, "ωB97M(2)": 137.8, "CCSD(T)": 139.1}, {"member": "SnCl4", "ωB97M-V": 77.8, "PBE0-D3(BJ)": 54.5, "r²SCAN-D4": 49.9, "ωB97M(2)": 81.5, "CCSD(T)": 81.6}], "agreement": {"margin": 4.0, "all methods": {"on_each_member's_sign": {"agree": 6, "disagree": 0}, "on_each_pair's_order": {"agree": 12, "disagree": 0, "too_close_to_tell": 3}}, "PBE0-D3(BJ) against ωB97M-V": {"on_each_member's_sign": {"agree": 6, "disagree": 0}, "on_each_pair's_order": {"agree": 13, "disagree": 0, "too_close_to_tell": 2}, "mean_difference": -20.7, "mean_absolute_difference_as_percent_of_the_mean_size": 20.8, "mean_absolute_difference_in_changes_between_members_as_percent_of_their_mean_size": 9.4}, "r²SCAN-D4 against ωB97M-V": {"on_each_member's_sign": {"agree": 6, "disagree": 0}, "on_each_pair's_order": {"agree": 12, "disagree": 0, "too_close_to_tell": 3}, "mean_difference": -21.2, "mean_absolute_difference_as_percent_of_the_mean_size": 21.3, "mean_absolute_difference_in_changes_between_members_as_percent_of_their_mean_size": 14.3}, "ωB97M(2) against ωB97M-V": {"on_each_member's_sign": {"agree": 6, "disagree": 0}, "on_each_pair's_order": {"agree": 14, "disagree": 0, "too_close_to_tell": 1}, "mean_difference": 2.48, "mean_absolute_difference_as_percent_of_the_mean_size": 2.9, "mean_absolute_difference_in_changes_between_members_as_percent_of_their_mean_size": 8.3}, "CCSD(T) against ωB97M-V": {"on_each_member's_sign": {"agree": 6, "disagree": 0}, "on_each_pair's_order": {"agree": 14, "disagree": 0, "too_close_to_tell": 1}, "mean_difference": 3.33, "mean_absolute_difference_as_percent_of_the_mean_size": 3.6, "mean_absolute_difference_in_changes_between_members_as_percent_of_their_mean_size": 8.5}}}]}